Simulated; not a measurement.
{"formula": "Rh2AgGa2", "space_group": "P4/mbm", "property": "electric field gradients and quadrupole couplings", "method": {"name": "r²SCAN", "program": "dft", "known_error": "In our tests on 74 crystals, 83 quadrupole couplings of various elements lay typically 10% from the measured ones, and within 25% four times in five, though small ones can be far off."}, "notes": ["The gradients are for atoms at rest. Vzz is the tensor's principal value of largest size. A coupling is the size of eQVzz/h, for the isotope's tabulated quadrupole moment Q (Stone, IAEA, INDC(NDS)-0833, 2021)."], "caution": "Some of these results are doubtful; see the notes after them.", "structure": {"cell": {"a": 7.127, "c": 2.907}, "sites": [["Rh", "4g", 0.1529, 0.6529, 0], ["Ag", "2b", 0, 0, 0.5], ["Ga", "4h", 0.3575, 0.8575, 0.5]], "relaxed_in": "r²SCAN", "starting_structure": "a calculated one from the Alexandria database"}, "values": {"sites": {"Rh": {"Vzz_1e21_V_per_m2": -7.7, "asymmetry": 0.11}, "Ag": {"Vzz_1e21_V_per_m2": 2.2, "asymmetry": 0.0}, "Ga": {"Vzz_1e21_V_per_m2": -4.13, "asymmetry": 0.58, "Vzz_axis": "at right angles to c", "isotope": "69Ga", "quadrupole_coupling_size_MHz": 17.1, "highest_NQR_line_MHz": 9.01}}}, "ground_state": {"method": "r²SCAN", "program": "dft", "energy_above_hull_meV_per_atom": 96, "magnetic_order": "none"}, "notes_on_the_results": {"notes": ["By Löwdin's projections, Ga's p orbital along the axis of Vzz holds 0.78 electrons, and the two across it 0.74 each on average. These counts move charge from anions to cations, so they compare only between sites with like neighbours, and to about 0.03 electron. In our tests an imbalance of under 0.2 electron followed the gradient poorly.", "At Rh and Ag, a coarser mesh of k-points may change the gradient by up to a quarter, or by 0.04 × 10²¹ V/m² where it is small."]}, "run_times": {"this_property": ["r²SCAN single point with electric field gradients (10 atoms, 2,560 k-points): 15 s on 16 vCPUs (AMD EPYC).", "r²SCAN single point with electric field gradients (10 atoms, 1,274 k-points): 23 s on 4 vCPUs (AMD EPYC).", "r²SCAN single point (10 atoms, 576 k-points): 26 s on 4 vCPUs (Intel Xeon).", "Together these used 7.3 vCPU-minutes."]}}